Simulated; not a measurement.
{"step": "Ru(C6H6)* → Ru* + C6H6*", "abbreviations": {"C6H6": "benzene, C6H6"}, "face": "RuAl(100)", "about": "Part of a network of reactions for the thermal atomic layer deposition of RuAl on itself. The slab was cut from the crystal at rev-vdW-DF2's lattice (a = 2.993 Å), and is 8.8 Å thick, with its lowest 57% of atoms held and Al outermost. In rev-vdW-DF2 it had the lowest surface energy of 8 endings of 5 low-index faces that aren't polar, each in its smallest cell, at chemical potentials midway between those of the film's equilibria with its two neighbouring solids. In rev-vdW-DF2's tests of this slab with Cl, CO and an adatom, a finer k-mesh than the energies' moved an energy of adsorption by up to 0.02 eV (0.9%), a wider cell (where the site was the same) by 0.02 eV (0.9%), and more held layers by 0.02 eV (1.2%), where the percentages are of those energies' mean size.", "method": "Plane-wave PAW DFT in our DFT code. rev-vdW-DF2 made the structures and vibrations, from starts that learned potentials proposed, and r²SCAN+rVV10, optB88-vdW and RPBE are single points on those structures. optB88-vdW is close kin to rev-vdW-DF2, so their agreement shows little, and RPBE has no dispersion, so it binds large fragments too weakly. A star marks what is adsorbed. Each fragment is alone in its cell on a clean face, where a film that grows is crowded and rough. Energies are electronic, with no zero-point energy unless they say so. The slab is Al48Ru36, with its lowest 48 atoms held, in a cell of 1.07 nm² by 27.5 Å, with a dipole correction. Its k-mesh is 2×2 shifted for structures and 3×3 for energies, which are extrapolated from a Gaussian smearing of 0.2 eV. Each energy had a search for lower electronic states. rev-vdW-DF2's also tested for a magnet, and the other methods have spin only where it found one. Wavenumbers are with the slab held still, so by the reduced mass the stretch of a bond to one of its atoms is too low, by up to about half where that atom is much the lighter. Reactants and products are each at their lowest found, and apart, from runs that aren't among those timed here. Atoms count as bonded within 1.22 times the sum of their covalent radii plus 0.1 Å, and hollows of different stacking aren't told apart.", "search": "The learned potential PET-MAD began 64 scans, and refined the lowest, which it also tried at 24 other places. Another learned potential climbed from 32 copies of the lowest tops. DFT tried 1 of the lowest paths, and a lower one may exist. Moves between sites and conformers are taken to be faster than the step. One calculator jumped between all these structures, which is the likely cause of any warning on its trajectory's energy.", "known_errors": ["Against 15 barriers of small molecules on Ru, Rh, Ir and NiAl, derived from measurements (three are those of functionals that match molecular beams, one of them RPBE), the mean absolute error was 0.41 eV (46% of the mean size) in rev-vdW-DF2, 0.50 (55%) in r²SCAN+rVV10, 0.35 (39%) in optB88-vdW and 0.16 (18%) in RPBE. On average rev-vdW-DF2 put the 7 from the gas 0.56 eV (77%) too low, the 5 splittings on the surface 0.29 eV (31%) too low and the 3 recombinations 0.28 eV (22%) too high. In rev-vdW-DF2, 29 differences between them of over 0.2 eV (0.87 on average) were 58% off, and 86% had the right sign. So rev-vdW-DF2 missed our pass mark (0.2 eV and 25%, with differences under 50% off and 85% right in sign). RPBE met it. Trends between faces are barely tested. No measured case had a halogen, a precursor or a large ligand, or was on Mo or a silicide.", "In all 26 whole reactions that were checked against tabulated enthalpies (of metal halides, carbonyls and RuO₄), all four methods put the way from the gaseous precursor to the film too far uphill, by a mean 1.6 to 1.9 eV a molecule (47% to 57% of the mean size). Their spread doesn't show this error, and how it's shared among the steps is unknown.", "A random 162 steps were searched again on PET-MAD alone, about three times as hard and from another seed. In rev-vdW-DF2 its top was over 0.1 eV lower (about 14% of a typical barrier) in 24, and that much higher in 11. Only 10 of the lower ones were converged saddles that lead to the products, and those were at most 0.5 eV lower.", "As a test of the program alone, VASP made r²SCAN+rVV10 single points on the same structures for 1099 steps of smaller fragments without spin. Its barriers differed from our DFT code's by a mean 0.004 eV (0.6% of their mean size), and by at most 0.03."], "outcome": "On the lowest proposed path DFT couldn't converge this step's saddle, so the barrier is only an estimate, which may be too high or too low. The top is no stationary point: DFT relaxed it with its reacting coordinates held where PET-MAD's path was highest, and with springs on any other bond within the adsorbate that was about to part. Its distances from the slab were held too, as a first relaxation slid away from that point or was otherwise unsound. ", "reaction_energy_eV": {"rev-vdW-DF2": 1.19, "r²SCAN+rVV10": 1.58, "optB88-vdW": 1.01, "RPBE": 1.22, "range": "0.57 eV, 46% of their mean size (0.57 eV without RPBE)", "signs": "agree"}, "in_rev-vdW-DF2": {"apart": {"Ru(C6H6)*": "Ru to 4 Al and 1 Ru", "Ru*": "Ru to 4 Al and 1 Ru", "C6H6*": "C to 1 Al (×2)"}, "at_the_top": {"bonds_to_the_slab_Å": {"Ru1–Al(s)": [2.43, 2.44, 2.48, 2.48], "Ru1–Ru(s)": [2.98], "C10–Al(s)": [2.49]}, "own_bonds_Å": {"C2–C4": 1.41, "C4–C6": 1.41, "C6–C8": 1.39, "C8–C10": 1.41, "C2–C12": 1.4, "C10–C12": 1.41}, "bader_charge_e": -2.42, "bader_charges_e": {"Ru1": -2.0, "C2": -0.08, "C4": -0.17, "C6": -0.03, "C8": -0.04, "C10": -0.22, "C12": -0.04}, "work_function_eV": {"clean": 3.36, "with_it": 3.3}, "d_band_centre_of_the_bonded_atoms_when_clean_eV": -1.24, "largest_move_of_a_slab_atom_Å": 0.2, "wavenumbers_cm-1": "35i 25 57 95 125 129 152 171 190 296 395 578 587 644 656 775 808 844 899 924 953 992 1000 1017 1131 1133 1139 1320 1332 1433 1443 1492 1516 3008 3058 3070 3075 3082 3087", "structure_Å": "Ru1 0.00 0.00 1.52; C2 -4.07 3.80 2.66; H3 -4.35 4.85 2.69; C4 -2.70 3.44 2.70; H5 -1.94 4.22 2.79; C6 -2.35 2.08 2.86; H7 -1.30 1.81 3.00; C8 -3.32 1.10 2.81; H9 -3.04 0.05 2.91; C10 -4.68 1.45 2.62; H11 -5.45 0.68 2.69; C12 -5.05 2.81 2.64; H13 -6.10 3.08 2.64; Ru(s) -0.02 0.01 -1.46; Al(s) -0.43 1.97 0.08; Al(s) -1.99 -0.37 0.08; Al(s) 0.36 -1.96 0.12; Al(s) 1.95 0.41 0.12; Al(s) -4.60 1.28 0.14"}}, "run_times": ["a search for a fragment's poses with the learned potential PET-MAD (97 atoms): 563 s on 16 vCPUs (AMD EPYC).", "a search for a step's saddles with the learned potential PET-MAD (97 atoms): 2,900 s on 16 vCPUs (AMD EPYC).", "rev-vdW-DF2 search for a saddle and its ends in our DFT code, with the learned potential PET-MAD choosing the steps, 2 runs (97 atoms): 1,897 to 2,255 s each on 16 vCPUs (AMD EPYC).", "rev-vdW-DF2 relaxation of a slab in our DFT code (84 atoms): 28 s on 16 vCPUs (AMD EPYC).", "rev-vdW-DF2 single point on a slab in our DFT code, with a search for lower electronic states, 3 runs (84 to 97 atoms): 16 to 350 s each on 16 vCPUs (AMD EPYC).", "r²SCAN+rVV10 single point on a slab in our DFT code, with a search for lower electronic states, 2 runs (84 to 97 atoms): 105 to 187 s each on 16 vCPUs (AMD EPYC).", "optB88-vdW single point on a slab in our DFT code, with a search for lower electronic states, 2 runs (84 to 97 atoms): 30 to 65 s each on 16 vCPUs (AMD EPYC).", "RPBE single point on a slab in our DFT code, with a search for lower electronic states, 2 runs (84 to 97 atoms): 25 to 47 s each on 16 vCPUs (AMD EPYC).", "searches for saddles and their ends with a learned potential, and not DFT (97 atoms): 8 s on one shared H100.", "rev-vdW-DF2 relaxation of a held top in our DFT code, with the learned potential PET-MAD choosing the steps (97 atoms): 84 s on 16 vCPUs (AMD EPYC).", "rev-vdW-DF2 force constants of an adsorbate by finite differences in our DFT code, 3 runs (97 atoms): 495 to 513 s each on 16 vCPUs (AMD EPYC)."]}